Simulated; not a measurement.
{"formula": "Hf2CTe", "space_group": "R3m", "property": "plasma frequency and Fermi velocity", "method": {"name": "r²SCAN", "program": "The DFT code and BoltzTraP2 26.3.1", "known_error": "In our tests on 28 metals, its plasma frequencies missed the measured ones by 13% in the median and were mostly too high, most of all in the magnets Fe and FeSn, at 1.7 and 2.6 times the measured."}, "notes": ["BoltzTraP2 interpolated the bands from 319 irreducible k-points. The sums over the Fermi surface are at 300 K, without spin–orbit coupling. The plasma frequency is Drude's, unscreened. All electrons are taken to have one mean free path λ, which isn't calculated. Correlations that make electrons heavier are left out."], "caution": "The crystal's structure or ground state is in some doubt; see the notes after the results.", "structure": {"cell": {"a": 3.504, "c": 19.783}, "sites": [["Hf", "3a", 0, 0, 0], ["Hf", "3a", 0, 0, 0.2157], ["C", "3a", 0, 0, 0.604], ["Te", "3a", 0, 0, 0.7734]], "relaxed_in": "r²SCAN", "starting_structure": "a calculated one from the Alexandria database"}, "values": {"plasma_frequency_eV": 3.03, "rms_fermi_velocity_1e5_m_per_s": 6.05, "resistivity_times_mean_free_path_1e-16_ohm_m2": 32.8, "lowest_plasma_frequency_eV": 2.59, "highest_plasma_frequency_eV": 3.23, "resistivity_times_mean_free_path_along_best_axis_1e-16_ohm_m2": 28.8, "resistivity_times_mean_free_path_along_worst_axis_1e-16_ohm_m2": 45.5}, "ground_state": {"method": "r²SCAN", "program": "dft", "energy_above_hull_meV_per_atom": 40, "magnetic_order": "none"}, "notes_on_the_results": {"notes": ["The plasma frequency is 3.23 eV in the ab plane and 2.59 along c, with a root mean square of 3.03. On their own k-mesh, these sums have 0.17 states per eV and atom at the Fermi level.", "The resistivity times λ is 28.8 × 10⁻¹⁶ Ω m² in the ab plane and 45.5 along c, with a harmonic mean of 32.8.", "The remaining notes are on the crystal's structure and ground state.", "Another structure of this formula, one built by analogy with a form of Hf₂CS, in space group P6_3/mmc, lies 17 meV per atom below the crystal."]}, "run_times": {"this_property": ["r²SCAN single point with band energies, 3 runs (4 atoms, 722 k-points): from 21 s (bands at 132 k-points) to 33 s (bands at 320 k-points) on 4 vCPUs (Intel Xeon), summing to 83 s.", "BoltzTraP2, band interpolation and Boltzmann transport, 2 runs (4 atoms, 2 bands): 5 s (319 irreducible k-points) and 6 s (132 irreducible k-points) on 4 vCPUs (AMD EPYC).", "Together these used 6.3 vCPU-minutes."]}}